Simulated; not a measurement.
{"formula": "Ag2InGaTe4", "space_group": "I-4", "property": "point defect", "of": {"defect": "F on Te's site"}, "method": {"name": "r²SCAN+rVV10 supercell at one k-point, searched from several starting structures in PBEsol, corrected for its size, and set against HSE06's band edges", "program": "VASP 6.6.1, with our DFT code for the band edges and the permittivity, and pydefect 0.10.1 for the correction", "known_error": "Twenty donors' levels were 0.15 eV from measured ones on average, but the seven deeper than 0.1 eV were 0.4 off and the worst 1.4; formation energies were 0.5 eV off for Schottky and Frenkel pairs, nearly all in halides, and a like calculation of neutral oxygen vacancies was 0.8 eV off."}, "notes": ["Charges from +1 to −1 were calculated, in a supercell of 48 atoms whose images lie 11.9 Å apart. There, at one mean-value k-point, away from Γ, VASP relaxed twelve defect structures with PBEsol, and then, with r²SCAN+rVV10, the best at each charge that the defect held. A relaxation stops, often at its first step in the second functional, once it is predicted to gain under 4 meV more in the first or 8 meV in the second, and that gain is counted. One that runs out of steps may have up to 50 meV left. The size correction (after Kumagai and Oba) uses a static permittivity of 11.9 to 12.5 by axis.", "F₂ is taken as no richer than at 1000 K and 1 bar, and all else is at 0 K.", "Only the nearest neighbours are listed, so longer bonds may be left out.", "The remaining notes are on the crystal's structure and ground state.", "r²SCAN+rVV10 puts Cu's and Ag's filled d levels too high, so such a compound's gap is typically 0.6 to 1.1 eV too narrow, and can close.", "With spin–orbit coupling a gap in r²SCAN+rVV10 is usually too narrow, so it needn't be nearer the real one than the gap without."], "values": {"host_band_gap_eV": 1.13, "stable_charges": [1, -1], "transition_levels": [{"charges": "+1/-1", "above_valence_band_eV": 0.56, "below_conduction_band_eV": 0.57}], "formation_energy_with_fermi_level_at_valence_band_top_eV": {"+1": 1.26, "0": 2.01, "-1": 2.38}, "formation_energy_with_fermi_level_in_mid_gap_eV": 1.81, "growth_for_these_energies": {"favours_the_defect": "most", "chemical_potentials_from_elements_at_0_K_eV": {"F": -3.77, "Te": -0.37}, "in_equilibrium_with": ["elemental Ag", "solid AgGaTe₂ from the Materials Project", "solid GaF₃ from the Materials Project", "solid GaTe from the Materials Project"]}, "capture_of_a_carrier": {"charge_before": 0, "captures": "hole", "zero_phonon_line_eV": 0.75, "relaxation_energy_eV": 0.52, "mean_phonon_energy_meV": 14, "huang_rhys_factor": 36.3, "classical_barrier_to_nonradiative_capture_eV": 0.02, "emission_peak_if_radiative_eV": null, "emission_width_at_300_K_eV": null}}, "structure": {"cell": {"a": 6.398, "c": 12.418}, "sites": [["Ag", "2a", 0, 0, 0], ["Ag", "2c", 0, 0.5, 0.25], ["In", "2b", 0, 0, 0.5], ["Ga", "2d", 0, 0.5, 0.75], ["Te", "8g", 0.2373, 0.2573, 0.8697]], "relaxed_in": "r²SCAN+rVV10", "starting_structure": "a calculated one from the Materials Project"}, "ground_state": {"method": "r²SCAN+rVV10", "program": "our DFT code", "energy_above_hull_meV_per_atom": 2, "magnetic_order": "none"}, "notes_on_the_results": {"notes": ["Aligned by the mean electrostatic potential, HSE06's valence-band top lies 0.27 eV below r²SCAN+rVV10's, and its conduction-band bottom 0.19 eV above r²SCAN+rVV10's, whose gap is 0.67 eV with the supercell's settings. These values leave out spin–orbit coupling, which narrows the ground state's gap by 0.19 eV. Unless it is said below, a deep level stays put while those edges move, so its depth changes by that edge's shift.", "The level (+1/−1) takes more than one electron at once (negative U), and there the charge 0 lies 0.19 eV higher.", "At a charge of +1, it has 1 Ga at 1.95 Å and 1 In at 2.28 Å, where Te had 1 Ga at 2.63 Å, 2 Ag at 2.77 Å and 1 In at 2.80 Å (of which 2 Ag are now 4.02 to 4.10 Å away), and lies 1.1 Å off the site. At a charge of −1, it has 1 Ga at 1.87 Å and 1 In at 2.40 Å, where Te had 1 Ga at 2.63 Å, 2 Ag at 2.77 Å and 1 In at 2.80 Å (of which 2 Ag are now 3.71 to 3.87 Å away), and lies 1.1 Å off the site, and one In atom has moved 1.8 Å towards the defect's site.", "These energies put the crystal 2 meV per atom above its competing phases of other formulas, which is within the functional's error, so it is taken as level with them, which narrows the chemical potentials' range or fixes them.", "At a charge of 0 the defect can capture a hole from the valence-band top, which frees 0.75 eV. The atoms then move, by 11.3 amu^½ Å in mass-weighted distance, and give 0.52 eV to phonons, so the emission peaks at 0.22 eV. By the forces that set off that motion, the phonons' mean energy is 14 meV, and so the Huang–Rhys factor is 36. That makes the band 0.20 eV wide at half its height in the cold, and 0.39 eV at 300 K. The two states' parabolas cross 0.02 eV up, which is the classical barrier to capture without light. Any error in HSE06's gap passes into these energies. This capture is at the level (+1/0), 0.75 eV above the valence-band top and 0.39 eV below the conduction-band bottom. That isn't among the levels above, since the state at a charge of 0 misses being stable by 0.19 eV where it comes nearest. In that state, with one unpaired electron and 55% of the atoms' spin on one In and one Te, it has 1 Ga at 1.86 Å and 1 In at 2.43 Å, where Te had 1 Ga at 2.63 Å, 2 Ag at 2.77 Å and 1 In at 2.80 Å (of which 2 Ag are now 3.81 Å away), and lies 1.0 Å off the site. Stiff modes rule the phonons' mean energy, so the Huang–Rhys factor is a lower bound. By these energies so much of what the capture frees goes to phonons that it would hardly give light, so its peak and width are only for information. In our tests in GaN, this method's emission peaks were 0.15 to 0.9 eV too low."]}, "run_times": {"this_property": ["Our DFT code, r²SCAN single point, 2 runs (8 atoms): 10 s (36 k-points) and 18 s (144 k-points) on 4 vCPUs (AMD EPYC).", "Our DFT code, r²SCAN single point with band energies, 3 runs (8 atoms): from 9 s (75 k-points, bands at 4 k-points) to 27 s (5×5×5 k-mesh, bands at 80 k-points) on 4 vCPUs (AMD EPYC), summing to 49 s.", "Our DFT code, HSE06 single point, 2 runs (8 atoms, 75 k-points): 35 to 38 s each on 16 vCPUs (AMD EPYC).", "Our DFT code, r²SCAN DFPT Γ-point phonons, permittivity and Born charges with their ground state (8 atoms, 144 k-points, further k-points of its own for the field's response): 1.9 min on 16 vCPUs (AMD EPYC).", "pydefect, finite-size charge corrections, 13 runs: 2 to 3 s each on 4 vCPUs (AMD EPYC), summing to 36 s.", "Its runs, timed or not, include those on the perfect crystal, and any on an element, but not those behind its hull of competing phases."]}}